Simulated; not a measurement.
{"formula": "SrReF6", "space_group": "Fm-3m", "property": "band gap", "method": {"name": "HSE06, without phonons or spin–orbit coupling", "program": "dft", "known_error": "In our one test on a magnet of a 4d or 5d metal HSE06's gap was about 2 eV wider than the measured one, and in 44 magnetic insulators of 3d metals it missed by 0.7 eV on average."}, "notes": ["Whether the gap is direct is judged in the zone of the magnetic cell, which is twice as large as the crystal's primitive cell and folds its bands.", "Excitations within a partly filled d shell can absorb light far below this gap.", "Spin–orbit coupling, which is left out, may change this gap.", "The remaining notes are on the crystal's structure and ground state.", "The magnetic orders were compared without spin–orbit coupling, which is strong on Re, and can change which is lowest.", "r²SCAN can choose the wrong magnetic order, or give one to a crystal that really has none."], "values": {"band_gap_eV": 4.1, "gap_type": "indirect", "least_direct_gap_eV": 4.19, "band_gap_with_spin_orbit_eV": null}, "structure": {"cell": {"a": 8.728}, "sites": [["Sr", "4a", 0, 0, 0], ["Re", "4b", 0.5, 0.5, 0.5], ["F", "24e", 0.2757, 0, 0]], "relaxed_in": "r²SCAN", "starting_structure": "a calculated one, made by putting other elements into a structure from the Materials Project or the Crystallography Open Database and relaxing it with the learned potential PET-OMat"}, "ground_state": {"method": "r²SCAN", "program": "dft", "energy_above_hull_meV_per_atom": 0, "band_gap_eV": 2.62, "band_gap_with_spin_orbit_eV": 2.34, "magnetic_order": "antiferromagnetic"}, "notes_on_the_results": {"notes": ["HSE06 with spin–orbit coupling isn't set up here for magnets. The change that the coupling makes in r²SCAN would leave a gap of 3.81 eV, but what it does to this partly filled shell there needn't hold in HSE06."]}, "run_times": {"this_property": ["HSE06 single point with band energies (16 atoms, 32 k-points, bands at 2 k-points, spin-polarised): 35 s on 16 vCPUs (Intel Xeon)."]}}